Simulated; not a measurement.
{"fragment": "SiIOH", "formula": "SiHOI", "face": "tetragonal MoSi₂(112)", "about": "Part of a network of reactions for the thermal atomic layer deposition of MoSi2 on itself. The slab was cut from the crystal at rev-vdW-DF2's lattice (a = 3.215, c = 7.867 Å), and is 8.3 Å thick, with its lowest 57% of atoms held and Si outermost. In rev-vdW-DF2 it had the lowest surface energy of 19 endings of 9 low-index faces that aren't polar, each in its smallest cell, at chemical potentials midway between those of the film's equilibria with its two neighbouring solids. In rev-vdW-DF2's tests of this slab with Cl, CO and an adatom, a finer k-mesh than the energies' moved an energy of adsorption by up to 0.02 eV (1.8%), a wider cell (where the site was the same) by 0.03 eV (2.3%), and more held layers by 0.09 eV (7.4%), where the percentages are of those energies' mean size. Its outer atoms shift off their symmetric places, in patterns that lie within 0.02 eV a cell of one another. The film is taken to be this form of the crystal, though it may grow in another, or be amorphous.", "method": "Plane-wave PAW DFT. rev-vdW-DF2 made the structures and vibrations, from starts that learned potentials proposed, and r²SCAN+rVV10, optB88-vdW and RPBE are single points on those structures. optB88-vdW is close kin to rev-vdW-DF2, so their agreement shows little, and RPBE has no dispersion, so it binds large fragments too weakly. A star marks what is adsorbed. Each fragment is alone in its cell on a clean face, where a film that grows is crowded and rough. Energies are electronic, with no zero-point energy unless they say so. The slab is Mo24Si60, with its lowest 48 atoms held, in a cell of 1.24 nm² by 25 Å, with a dipole correction. Its k-mesh is 2×2 shifted for structures and 3×3 for energies, which are extrapolated from a Gaussian smearing of 0.2 eV. Each energy had a search for lower electronic states. rev-vdW-DF2's also tested for a magnet, and the other methods have spin only where it found one. Free molecules and solids were relaxed in rev-vdW-DF2 too, in cells and meshes of their own, and each method has one cutoff for them and the slab. Atoms count as bonded within 1.22 times the sum of their covalent radii plus 0.1 Å, and hollows of different stacking aren't told apart. Wavenumbers are with the slab held still, so by the reduced mass the stretch of a bond to one of its atoms is too low, by up to about half where that atom is much the lighter.", "search": "The learned potential PET-MAD relaxed 112 starts, which were made by docking it at random sites. It then tried 64 changes to the lowest. Another learned potential relaxed 144 more starts. DFT relaxed 5 of the proposed structures.", "known_errors": ["Against 9 binding energies of H, O and small molecules on Ru, Rh and Ir, derived from measurements, the mean absolute error was 0.33 eV (29% of the mean size) in rev-vdW-DF2, 0.49 (43%) in r²SCAN+rVV10, 0.33 (29%) in optB88-vdW and 0.29 (25%) in RPBE. In rev-vdW-DF2, all of them were too strong. RPBE's error is mostly that of NH₃ and two alkanes, which it binds too weakly or not at all. In rev-vdW-DF2, 7 differences between them of over 0.2 eV (0.61 on average) were 25% off, and 100% had the right sign. So rev-vdW-DF2 missed our pass mark (0.2 eV and 25%, with differences under 50% off and 85% right in sign). Trends between faces are barely tested. No measured case had a halogen, a precursor or a large ligand, or was on Mo or a compound.", "A random 75 early fragments were searched again, about three times as hard and from another seed. In rev-vdW-DF2 that found a state over 0.1 eV lower (3% of a mean formation energy) in 6 of them, by at most 0.8 eV. The larger ones among them had had about 50 to 65 starts on PET-MAD, where later ones have 112."], "first_starts_that_became_something_else_on_PET-MAD": {"SiOH* + I*": 18, "OH* + SiI*": 9, "OH* + I* + Si*": 4}, "formation_energy_eV": {"reaction": "H2O(g) + SiH4(g) + HI(g) → SiIOH* + 3 H2(g)", "rev-vdW-DF2": -2.31, "r²SCAN+rVV10": -2.43, "optB88-vdW": -2.34, "RPBE": -1.43, "range": "1.00 eV, 47% of their mean size (0.12 eV without RPBE)", "signs": "agree"}, "in_rev-vdW-DF2": {"bonded": "Si to 1 Mo and 1 Si", "bonds_to_the_slab_Å": {"Si3–Si(s)": [2.29], "Si3–Mo(s)": [2.51]}, "own_bonds_Å": {"O1–H2": 0.97, "O1–Si3": 1.66, "Si3–I4": 2.53}, "bader_charge_e": -0.04, "bader_charges_e": {"O1": -1.39, "H2": 0.57, "Si3": 1.27, "I4": -0.49}, "work_function_eV": {"clean": 4.58, "with_it": 4.51}, "d_band_centre_of_the_bonded_atoms_when_clean_eV": -0.28, "largest_move_of_a_slab_atom_Å": 0.28, "wavenumbers_cm-1": "21 33 70 118 174 210 267 290 373 786 866 3693", "poses_and_their_eV_above_it_on_the_structures_mesh": [["Si to 1 Mo and 1 Si", 0.0], ["Si to 1 Mo and 1 Si", 0.03], ["Si to 2 Si", 0.07], ["Si to 2 Si", 0.12]], "structure_Å": "O1 0.00 0.00 2.24; H2 -0.14 -0.21 3.18; Si3 0.87 -1.11 1.35; I4 2.58 -2.06 2.94; Mo(s) 1.30 -0.81 -1.11; Si(s) -0.24 -2.74 0.18"}, "run_times": ["a search for a fragment's poses with the learned potential PET-MAD (88 atoms): 526 s on 16 vCPUs (AMD EPYC).", "relaxations with a learned potential, and not DFT (88 atoms): 20 s on one shared H100.", "rev-vdW-DF2 relaxation of a slab, 6 runs (84 to 88 atoms): 23 to 117 s each on 16 vCPUs (AMD EPYC, Intel Xeon).", "rev-vdW-DF2 single point on a slab, with a search for lower electronic states, 3 runs (84 to 88 atoms): 16 to 211 s each on 16 vCPUs (AMD EPYC).", "r²SCAN+rVV10 single point on a slab, with a search for lower electronic states, 2 runs (84 to 88 atoms): 92 to 113 s each on 16 vCPUs (AMD EPYC).", "optB88-vdW single point on a slab, with a search for lower electronic states, 2 runs (84 to 88 atoms): 29 to 118 s each on 16 vCPUs (AMD EPYC, Intel Xeon).", "RPBE single point on a slab, with a search for lower electronic states, 2 runs (84 to 88 atoms): 41 to 64 s each on 16 vCPUs (AMD EPYC, Intel Xeon).", "rev-vdW-DF2 force constants of an adsorbate by finite differences in the DFT code (88 atoms): 312 s on 16 vCPUs (AMD EPYC)."]}